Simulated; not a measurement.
{"what": "Modifying a surface, as before an etch: H replaced by F, on diamond(111), with one H on each top C atom", "coverage": "4 exchanges in the cell, which is 4.6 per nm², or 1/4 for each (1×1) cell of the unreconstructed face", "series": "The coverage changes, through 1, 4, 8, 12 and 16 in the cell.", "method": "Plane-wave PAW DFT in our DFT code, with a smooth cutoff centred on 570 eV, a Γ-centred 3×3 mesh, a dipole correction, and Gaussian smearing of 0.02 eV, extrapolated to zero. Slabs and gases were relaxed in r²SCAN+rVV10. RPBE, rev-vdW-DF2 and HSE06 are single points on the r²SCAN+rVV10 structures and lattice, and of those only rev-vdW-DF2 has dispersion. The cell keeps the untreated lattice, so a modified layer can be strained. Energies have no zero-point, thermal or spin–orbit terms, and none is a barrier. Each slab's energy had a search for lower electronic states, spin-polarised ones included (a lighter one in HSE06). Each gas is the lowest of a few shapes, in each functional's own lowest spin, which needn't be the measured ground state.", "starting_surface": "C₉₆H₃₂, over 87.7 Å². The slab was cut from the bulk crystal, with 3 bilayers and an H-capped back. The lowest bilayer and its H are held.", "search": "Basin hopping with short anneals, on the learned potentials PET-MAD-XS and PET-MAD-S (1.6), which have no spin, tried 8,037 structures, with the added atoms on the surface, in its bonds and beneath it. The lowest structures with other added elements were also tried here, first on a learned potential. The surface's own atoms could move, but none was added or lost beyond the exchange, which fixes only the net composition. A structure didn't count if a molecule had come off (but for a hydride that hydrogen bonds hold), if two like added atoms had bonded, if one lay among the held atoms, or if it stood over 6 Å above the starting top. DFT calculated 8 of them and relaxed 6, with PET-MAD-S choosing the optimiser's steps. The lowest in this cell needn't be the real surface's form, nor one that it can reach.", "known_errors": "This kind's check against measurements passed for structures, and missed for energies and levels. In r²SCAN+rVV10, 25 bond lengths of adatoms on metals, Si and Ge were off by a mean 1.3% (0.03 Å), and the commonest site was right in all 30 layers, though for I on Ni(100) the lowest structure was a rebuilt one, and not the measured overlayer. It overbound H, O, Cl and I on metals by a mean 12% of the bond to the free atom (0.41 eV in 14 cases, against a mark of 8%), and by 28% in the four with a halogen. On those 14, rev-vdW-DF2 erred by 12% and RPBE by 5%. They take the lowest calculated coverage, which can be below the measured one. In r²SCAN+rVV10, eight changes of a work function, ionisation energy or electron affinity were off by a mean 38% (0.51 eV, against a mark of 25%), and 11 of 12 measured signs were right. The largest error was 87% (2.6 eV), for O on diamond, where the search found a rebuilt layer that the real surface needn't have. No binding energy was checked on a semiconductor. Against nine measured enthalpies of reactions among main-group gases, the bare electronic energies were off by a mean 2% (0.16 eV) in r²SCAN+rVV10, 8% in RPBE, 5% in rev-vdW-DF2 and 2% in HSE06. Against four of tungsten's fluorides, which also lack spin–orbit coupling, r²SCAN+rVV10 overbound by a mean 7% (0.9 eV). Removal energies haven't been checked against measurements, and aren't etch rates. They can jump by several eV between coverages, with how well the hole heals. Of about 1,600 whose remaining atoms another calculation also reached, a fifth were over 10% lower with the rest in its lowest known form. RPBE's removal energies can be far below the others'. In one test each on Si, TiN and HfO₂, relaxing the slabs in RPBE at its own volume raised them by 1, 5 and 19% (up to 0.65 eV), which closed under a fifth of that difference. A second search, twice as hard and from another seed, ended over 0.05 eV a cell above or below the first in 3 of 78 plain overlayers, and in 33 of 76 rebuilt layers. Those 33 differed by a median 3% of the mean reaction energy (0.04 eV), and four by over 10%. On the same structures and one k-point, VASP differed from our DFT code by a mean 0.7% in both 173 reaction energies (0.01 eV) and 100 removal energies (0.03 eV).", "lowest_structure_in_r²SCAN+rVV10": "The added atoms lie on the surface, and break none of its back bonds.", "reaction_energies_eV (negative is downhill)": [{"reaction": "H(surface) + HF(g) → F(surface) + H₂(g)", "mean_from_the_starting_surface": {"r²SCAN+rVV10": 0.64, "RPBE": 0.88, "rev-vdW-DF2": 0.65, "HSE06": 0.88}, "methods_on_its_sign": "they agree", "mean_from_1_to_4_in_the_cell": {"r²SCAN+rVV10": 0.65, "RPBE": 0.89, "rev-vdW-DF2": 0.66, "HSE06": 0.89}}, {"reaction": "H(surface) + 1/2 F₂(g) → F(surface) + 1/2 H₂(g)", "mean_from_the_starting_surface": {"r²SCAN+rVV10": -2.17, "RPBE": -1.82, "rev-vdW-DF2": -2.06, "HSE06": -2.03}, "methods_on_its_sign": "they agree"}], "taking_off_an_atom": {"about": "The energy to take one atom of the surface into the gas, alone or with ligands from within 5 Å. PET-MAD-S ranked up to 12 unlike atoms that have enough within that reach, mostly with only their own and the nearest others, and DFT relaxed what the easiest of those left behind. That had no further search, so each value is an upper bound on its reaction's energy in this cell. A lone atom was taken from a modified site. Bonds and moves are net changes, since a like atom can drop into the hole. Only these products were tried.", "from_this_surface": [{"leaves_as": "CF(g)", "its_unpaired_electrons_in_r²SCAN+rVV10": 1, "energy_eV": {"r²SCAN+rVV10": 9.9, "RPBE": 8.85, "rev-vdW-DF2": 9.82, "HSE06": 10.07}, "methods_on_the_sign": "they agree", "bonds_cut": {"C–C": 3}, "its_ligands": "It had 1 of its 1 ligand already.", "atoms_tried": 4, "largest_move_of_the_rest_Å": 0.11}, {"leaves_as": "CF₂(g)", "its_unpaired_electrons_in_r²SCAN+rVV10": 0, "energy_eV": {"r²SCAN+rVV10": 9.52, "RPBE": 8.12, "rev-vdW-DF2": 9.29, "HSE06": 9.61}, "methods_on_the_sign": "they agree", "bonds_cut": {"C–C": 3, "C–F": 1}, "its_ligands": "It had 1 of its 2 ligands, and took 1 from other atoms.", "atoms_tried": 4, "largest_move_of_the_rest_Å": 0.12}, {"leaves_as": "CF₄(g)", "its_unpaired_electrons_in_r²SCAN+rVV10": 0, "energy_eV": {"r²SCAN+rVV10": 10.36, "RPBE": 8.93, "rev-vdW-DF2": 10.44, "HSE06": 10.21}, "methods_on_the_sign": "they agree", "bonds_cut": {"C–F": 4, "C–C": 3, "C–H": 1}, "net_bonds_gained_by_the_rest": {"C–H": 1}, "its_ligands": "It had none of its 4 ligands, and took 4 from other atoms.", "atoms_tried": 2, "largest_move_of_the_rest_Å": 1.3, "doubts": ["Some of these results are doubtful; see the notes after them."], "notes_on_the_results": {"doubts": ["In r²SCAN+rVV10 the program warned of: unconfirmed state.", "In RPBE the program warned of: unconfirmed state.", "In rev-vdW-DF2 the program warned of: unconfirmed state."]}}], "from_the_starting_surface": [{"leaves_as": "CH(g)", "its_unpaired_electrons_in_r²SCAN+rVV10": 1, "energy_eV": {"r²SCAN+rVV10": 11.48, "RPBE": 10.68, "rev-vdW-DF2": 11.51, "HSE06": 11.79}, "methods_on_the_sign": "they agree", "bonds_cut": {"C–C": 3}, "its_ligands": "It had 1 of its 1 ligand already.", "atoms_tried": 2, "largest_move_of_the_rest_Å": 0.11}]}, "the_modified_layer": {"about": "All in r²SCAN+rVV10, as means over each group. For the surface's own atoms, two numbers are the values before and after the modification. Bonds are judged by distance. A back bond joins two of the starting surface's atoms, other than H and terminal groups, and counts as broken once it's 25% longer or another atom has gone into it. ICOHP (more negative for a stronger covalent bond, and not a bond energy) and the bond order ICOBI come from our DFT code's own, still provisional projection, and compare only between bonds of the same elements. Bader's charges are left out where their basins are in doubt. Löwdin's depend on the projection, and show only trends.", "added_atoms": [{"atoms": "4 F, bonded to 1 C", "height_over_those_Å": 1.42, "Bader_charge_e": -0.67, "Löwdin_charge_e": -0.32, "F–C": {"length_Å": 1.416, "ICOHP_eV": -10.68, "ICOBI": 0.82}}], "lowest_and_highest_added_atom_over_the_starting_top_Å": [0.29, 0.29], "mean_distance_to_the_nearest_like_added_atom_Å": {"F": 4.36}, "the_surface's_atoms": [{"atoms": "4 C, bonded to 1 F of the added atoms", "rise_Å": -0.02, "Bader_charge_e": [0.02, 0.49], "change_of_Löwdin_charge_e": 0.45, "back_bonds_an_atom": {"before": 3.0, "kept": 3.0}, "kept_back_bonds": {"to": "C", "length_Å": [1.532, 1.53], "ICOHP_eV": [-10.78, -10.99], "ICOBI": [0.967, 0.951]}}], "broken_back_bonds_in_the_cell": 0}, "levels_eV": {"about": "The edges are the highest filled and lowest empty levels on the mesh, from the vacuum over the top face. The whole slab's are often states of its untreated back, so the upper half's take only levels with a third or more of their weight above about the starting slab's middle, and can jump by 1 eV or more as a level crosses that share. They are a thin slab's, which may be surface states, and aren't the bulk's ionisation energy or electron affinity.", "edges": {"r²SCAN+rVV10": {"before": {"whole_slab": [-3.81, -0.7], "upper_half": [-3.81, -0.7]}, "after": {"whole_slab": [-5.11, -1.88], "upper_half": [-5.11, -0.55]}}, "HSE06": {"before": {"whole_slab": [-4.24, -0.72], "upper_half": [-4.24, -0.72]}, "after": {"whole_slab": [-5.63, -2.03], "upper_half": [-5.63, -0.61]}}}, "rise_of_the_vacuum_level_over_the_held_atoms'_potential": {"r²SCAN+rVV10": 1.31, "RPBE": 1.26, "rev-vdW-DF2": 1.24, "HSE06": 1.4}}, "other_structures": {"others_that_r²SCAN+rVV10_relaxed_to_within_0.01_to_0.2_eV_a_cell": 2}, "structure": {"about": "Relaxed in r²SCAN+rVV10, in Cartesian Å, and without its 48 deepest atoms.", "cell": [[10.062, 0.0, 0.0], [-5.031, 8.714, 0.0], [0.0, 0.0, 26.0]], "added": ["F 6.29 5.08 9.10", "F 0.00 7.26 9.10", "F 2.52 2.90 9.10", "F 8.80 0.73 9.10"], "others": ["H 6.29 0.73 8.81", "H 1.26 5.08 8.81", "H 5.03 7.26 8.81", "H -1.26 5.08 8.81", "H 3.77 5.08 8.81", "H -2.52 7.26 8.81", "H 2.52 7.26 8.81", "H 3.77 0.73 8.81", "H 7.55 2.91 8.81", "H 1.26 0.72 8.81", "H 0.00 2.91 8.81", "H 5.03 2.90 8.81", "C 3.77 5.08 7.71", "C 5.03 7.26 7.71", "C 3.78 0.73 7.71", "C 6.29 0.73 7.71", "C 5.03 2.90 7.71", "C 7.55 2.91 7.71", "C 1.26 0.72 7.71", "C 1.26 5.09 7.71", "C 2.51 7.26 7.71", "C -1.26 5.08 7.71", "C -2.52 7.26 7.71", "C 0.00 2.90 7.71", "C 0.00 7.26 7.68", "C 6.29 5.08 7.68", "C 2.52 2.90 7.68", "C 8.80 0.73 7.68", "C 5.03 5.81 7.22", "C 3.77 7.98 7.22", "C 0.00 5.80 7.22", "C -1.26 7.99 7.22", "C 7.54 1.45 7.22", "C 6.29 3.63 7.22", "C 2.52 1.45 7.22", "C 1.25 3.63 7.22", "C 1.26 7.99 7.21", "C -2.51 5.81 7.21", "C 3.78 3.63 7.21", "C 0.00 1.45 7.21", "C 2.52 5.81 7.21", "C -3.77 7.99 7.21", "C -1.26 3.63 7.21", "C 5.03 1.45 7.21", "C 2.52 5.81 5.67", "C -3.77 7.99 5.67", "C 5.03 1.45 5.67", "C -1.26 3.63 5.67", "C 5.03 5.81 5.67", "C 0.00 5.81 5.67", "C -1.26 7.99 5.67", "C 3.77 7.99 5.67", "C 2.52 1.45 5.67", "C 1.26 3.63 5.67", "C 7.55 1.45 5.67", "C 6.29 3.63 5.67", "C 1.26 7.99 5.67", "C -2.52 5.81 5.67", "C 3.77 3.63 5.67", "C 0.00 1.45 5.67", "C 3.77 6.54 5.16", "C -2.52 8.71 5.16", "C 6.29 2.18 5.16", "C 0.00 4.36 5.16", "C 2.52 8.71 5.15", "C -1.26 6.54 5.15", "C 5.03 4.36 5.15", "C 1.26 2.18 5.15", "C 1.26 6.54 5.15", "C 5.03 0.00 5.15", "C -3.77 6.54 5.15", "C -5.03 8.71 5.15", "C 3.77 2.18 5.15", "C -1.26 2.18 5.15", "C -2.51 4.36 5.15", "C 2.52 4.36 5.15"]}, "run_times": ["r²SCAN+rVV10 relaxation of the starting surface in our DFT code, with other functionals' single points (128 atoms): 671 s on 16 vCPUs (AMD EPYC 9755).", "r²SCAN+rVV10 relaxations of a gas in our DFT code, with other functionals' single points, 7 runs (2 to 5 atoms): 29 to 1,851 s each on 8 vCPUs (AMD EPYC).", "relaxations with the treatment undone, on the learned potential PET-MAD-S (1.6): 116 s on 16 vCPUs (Intel Xeon 6975P-C).", "r²SCAN+rVV10 relaxations of the surfaces that products leave behind, in our DFT code, with other functionals' single points, 2 runs (126 atoms): 3,069 to 9,506 s each on 16 vCPUs (Intel Xeon 6975P-C).", "HSE06 single points in our DFT code, from r²SCAN+rVV10's states, 2 runs (128 atoms): 67 to 117 s each on one H100.", "a look for atoms to remove, on the learned potential PET-MAD-S (1.6), 2 runs: 104 to 130 s each on 16 vCPUs (AMD EPYC 9755).", "basin hopping on the learned potentials PET-MAD-XS and PET-MAD-S (1.6), 2 runs (128 atoms): 1,130 to 2,054 s each on 16 vCPUs (AMD EPYC).", "r²SCAN+rVV10 relaxations of a coverage's candidates in our DFT code, with other functionals' single points (128 atoms): 1,156 s on 16 vCPUs (Intel Xeon 6975P-C).", "relaxations with a learned potential, and not DFT, 2 runs (128 atoms): 1 s each on one shared H100."]}